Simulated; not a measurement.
{"formula": "La4GeS3", "space_group": "I4/mmm", "property": "Bader charges", "method": {"name": "r²SCAN+rVV10, with Bader's analysis of the density", "program": "our DFT code", "known_error": "In our tests on over 100 crystals, our DFT code's and VASP's mean charges of an element differed by 0.01 e in the median, and by about 0.3 e at most, in perchlorates, where our DFT code's match a calculation with all the electrons."}, "notes": ["A Bader charge is not an oxidation state: in a salt it's usually smaller, and in an alloy it also counts how the atoms share the space.", "Our own script averages the atoms' charges, and gives any maximum of the density on a bond between two like atoms of a non-metal or metalloid to those atoms.", "Electrons between the atoms, as in an electride, count as an atom's unless the density has a maximum there."], "caution": "The crystal's structure or ground state is in some doubt; see the notes after the results.", "structure": {"cell": {"a": 5.969, "c": 11.965}, "sites": [["La", "4c", 0, 0.5, 0], ["La", "4e", 0, 0, 0.2512], ["Ge", "2a", 0, 0, 0], ["S", "2b", 0, 0, 0.5], ["S", "4d", 0, 0.5, 0.25]], "relaxed_in": "r²SCAN+rVV10", "starting_structure": "a calculated one, made by putting other elements into a structure from the Materials Project or the Crystallography Open Database and relaxing it with the learned potential PET-OMat"}, "values": {"mean_charges_e": {"La": 1.59, "Ge": -1.85, "S": -1.51}, "mean_basin_volumes_Å3": {"La": 22.9, "Ge": 34.4, "S": 29.0}}, "ground_state": {"method": "r²SCAN+rVV10", "program": "our DFT code", "energy_above_hull_meV_per_atom": 0, "magnetic_order": "none"}, "notes_on_the_results": {"notes": ["The remaining notes are on the crystal's structure and ground state.", "Learned potentials relaxed some other structures of this formula and put them higher, and DFT didn't calculate them, so one may still be lower."]}, "run_times": {"this_property": ["Our DFT code, r²SCAN+rVV10 single point with Bader charges (8 atoms, 432 k-points): 30 s on 4 vCPUs (AMD EPYC)."]}}